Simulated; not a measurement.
{"formula": "Fr2RbYbF6", "space_group": "Fm-3m", "property": "electric field gradients and quadrupole couplings", "method": {"name": "r²SCAN", "program": "dft", "known_error": "In our tests on 74 crystals, none a known magnet or with a U, 83 quadrupole couplings lay typically 10% from the measured ones, but small ones can be far off, and in four salts with nearly degenerate d orbitals Fe's Mössbauer splittings were mostly 1.6 to 3 times too large."}, "notes": ["The gradients are for atoms at rest. Vzz is the tensor's principal value of largest size. A coupling is the size of eQVzz/h, for the isotope's tabulated quadrupole moment Q (Stone, IAEA, INDC(NDS)-0833, 2021).", "Spin–orbit coupling is left out, which can move the gradients at and beside Yb. In our tests it moved some heavy elements' by next to nothing, and Bi's in Bi₂Se₃ by over half.", "We haven't compared a gradient at Fr with measurement, so the known error doesn't cover it.", "The gradients are those of the magnetic state, whose order, uneven filling of the orbitals or slight distortion can give a site a gradient or an asymmetry that the structure's symmetry forbids. Where it makes a site's atoms differ, the largest is given. An NQR line leaves out the hyperfine field of that order, which would split it.", "The remaining notes are on the crystal's structure and ground state.", "Nearly all the compounds of Fr from which the hull is built are copies of like elements' compounds, so a missing competing phase is likelier than usual.", "r²SCAN binds trivalent Yb too weakly, by about 0.6 eV for each Yb atom beyond its usual error, and divalent YbCl₂ by 0.4, in our tests against measurement. It also puts Yb's filled 4f levels too high, which narrows the gap of a compound of divalent Yb or closes it.", "Beside the open 4f shell of trivalent Ce, Eu or Yb, the gap in r²SCAN usually opens at the 4f levels, and was 4 to 8 times too narrow in our tests on five oxides.", "With spin–orbit coupling a gap in r²SCAN is usually too narrow, so it needn't be nearer the real one than the gap without.", "r²SCAN can choose the wrong magnetic order, or give one to a crystal that really has none."], "caution": "The crystal's structure or ground state is in some doubt; see the notes after the results.", "structure": {"cell": {"a": 9.647}, "sites": [["Fr", "8c", 0.25, 0.25, 0.25], ["Rb", "4a", 0, 0, 0], ["Yb", "4b", 0.5, 0.5, 0.5], ["F", "24e", 0.2784, 0, 0]], "relaxed_in": "r²SCAN", "starting_structure": "a guess, made by putting other elements into another crystal's structure, with its cell estimated from like compounds, by learned potentials and a fit to DFT's volumes"}, "values": {"sites": {"Fr": {"Vzz_1e21_V_per_m2": 0.48, "asymmetry": 0.0}, "Rb": {"Vzz_1e21_V_per_m2": -0.44, "asymmetry": 0.0, "isotope": "87Rb", "quadrupole_coupling_size_MHz": 1.42, "highest_NQR_line_MHz": 0.709}, "Yb": {"Vzz_1e21_V_per_m2": null}, "F": {"Vzz_1e21_V_per_m2": 0.65, "asymmetry": 0.28, "Vzz_axis": "at 15° to its shortest bond (to Yb)"}}}, "ground_state": {"method": "r²SCAN", "program": "dft", "energy_above_hull_meV_per_atom": 0, "magnetic_order": "ferromagnetic", "kind_of_order_is_decided_in_this_method": false}, "notes_on_the_results": {"notes": ["In 10²¹ V/m², Vzz comes out as −0.41 (asymmetry 0.00) at Yb. That isn't given as a value, since the f shell may be partly filled, and this calculation can't be relied on for which of its orbitals are filled.", "By Löwdin's projections, F's p orbital along the axis of Vzz holds 1.90 electrons, and the two across it 1.91 each on average. These counts move charge from anions to cations, so they compare only between sites with like neighbours, and to about 0.03 electron. In our tests an imbalance of under 0.2 electron followed the gradient poorly.", "The remaining notes are on the crystal's structure and ground state.", "The magnetic order is undecided, since the lowest states are too close to rank with confidence.", "A distortion to a lower symmetry shifts atoms by up to 0.02 Å, which is averaged out in the structure that is given."]}, "run_times": {"this_property": ["r²SCAN single point with electric field gradients (10 atoms, 6×6×6 k-mesh, spin-polarised): 88 s on 4 vCPUs (Intel Xeon).", "r²SCAN single point (10 atoms, 6×6×6 k-mesh, spin-polarised): 85 s on 4 vCPUs (Intel Xeon).", "Together these used 12 vCPU-minutes."]}}